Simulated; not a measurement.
{"formula": "TbAl3(BO3)4", "space_group": "R32", "property": "band gap", "method": {"name": "HSE06, without phonons or spin–orbit coupling", "program": "our DFT code"}, "notes": ["HSE06's band edges were sought on its k-mesh, at points where the ground state's bands lie at or near their edges, and where its own levels pointed to a narrower gap. So a place that symmetry doesn't fix is usually taken from those bands, and is only rough.", "Real 4f levels can lie within the gap, and absorb light below it.", "Coordinates of k are in the reciprocal axes of the conventional cell.", "The remaining notes are on the crystal's structure and ground state.", "Tb is calculated as trivalent, with its 4f electrons held in the core, so their moment and levels are left out. Its PAW file is pslibrary's, regenerated with an added f projector that was set by agreement with VASP."], "structure": {"cell": {"a": 9.291, "c": 7.231}, "sites": [["Tb", "3a", 0, 0, 0], ["Al", "9d", 0.5558, 0, 0], ["B", "3b", 0, 0, 0.5], ["B", "9e", 0.4428, 0, 0.5], ["O", "9e", 0.5912, 0, 0.5], ["O", "9e", 0.8512, 0, 0.5], ["O", "18f", 0.0332, 0.2175, 0.1885]], "relaxed_in": "r²SCAN", "starting_structure": "a measured one from the Crystallography Open Database"}, "values": {"band_gap_eV": 7.43, "gap_type": "indirect", "valence_top_at": "zone-boundary point k = (0.5, 0.5, 0)", "conduction_bottom_at": "near k = (0.03, 0, 0.56)", "least_direct_gap_eV": 7.48, "least_direct_gap_at": "near k = (0.14, 0, 0.57)"}, "ground_state": {"method": "r²SCAN", "program": "our DFT code", "energy_above_hull_meV_per_atom": 0, "band_gap_eV": 6.2, "magnetic_order_without_4f_moments": "none"}, "notes_on_the_results": {"notes": ["The remaining notes are on the crystal's structure and ground state.", "Tb's filled 4f level can really lie above the anions' bands, and narrow the gap greatly. Tb₂O₃'s measured optical gap is 3.8 eV (quoted by Gillen et al., arXiv:1208.0503), while in our test HSE06 gave 5.1 with Tb's 4f shell frozen."], "on_the_method": {"known_error": "In our tests on 19 crystals other than halides to which it gave over 6 eV, HSE06 missed the measured gap, mostly an edge of absorption, by 0.65 eV on average, and was usually too narrow."}}, "run_times": {"this_property": ["Our DFT code, HSE06 single point with band energies (20 atoms, 28 k-points, bands at 5 k-points): 39 s on 16 vCPUs (AMD EPYC)."]}}